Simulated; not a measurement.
{"formula": "Zr2CuAl3", "space_group": "R-3m", "property": "magnetic moments under pressure", "method": {"name": "r²SCAN, from cells of slightly less and more volume with the shape and atoms relaxed, at 0 K", "program": "dft", "known_error": "In our tests of r²SCAN on three strongly magnetic metals, the net moment's fall with pressure was within 12% of the measured one in two of them, but three times too small in YFe₂, and in 29 crystals whose d ln m/d ln V was 1 or more, another meta-GGA found no magnetic order in half, and typically differed by a factor of two in the rest."}, "caution": "The crystal's structure or ground state is in some doubt; see the notes after the results.", "values": {"log_moment_slope_with_log_volume": 0.91, "hydrostatic_bulk_modulus_GPa": 124}, "structure": {"cell": {"a": 5.311, "c": 12.464}, "sites": [["Zr", "6c", 0, 0, 0.3767], ["Cu", "3a", 0, 0, 0], ["Al", "9d", 0.5, 0, 0.5]], "relaxed_in": "r²SCAN", "starting_structure": "a guess, made by putting other elements into another crystal's structure, and relaxing or resizing it with learned potentials"}, "ground_state": {"method": "r²SCAN", "program": "dft", "energy_above_hull_meV_per_atom": 0, "magnetic_order": "ferromagnetic"}, "notes_on_the_results": {"notes": ["With 2% less and more volume (steps of 0.02 in ln V), and the shape and atoms relaxed, in the same magnetic order, the pressure changes by +2.58 and −2.39 GPa, which is a bulk modulus of 124 GPa. Each 1% of volume changes a by 0.34% and c by 0.31%.", "The integral of the spin density's size, which is 0.26 μB per atom, changes by −1.86% when squeezed and by +1.78% when stretched, so d ln m/d ln V is 0.91. The net moment changes by −0.020 and +0.018 μB per formula unit.", "The remaining notes are on the crystal's structure and ground state.", "Learned potentials relaxed some other structures of this formula and put them higher, and DFT didn't calculate them, so one may still be lower.", "DFT often gives a metal weak moments that the real one lacks, so this one's may not be real."]}, "run_times": {"this_property": ["r²SCAN relaxation in a fixed cell, 5 runs (6 atoms, 1,024 k-points, spin-polarised): from 10 s (1 step) to 15 s (2 steps) on 16 vCPUs (AMD EPYC), summing to 64 s."]}}